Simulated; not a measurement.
{"series": "SiH3Cl* → SiH3* + Cl* on PtSi(011)", "what_changes": "the layer that covers the face", "about": "These values are gathered from the members' own records, and the series may have further members that aren't given here. A pair of members is compared in the methods that have both. The methods disagree on it if two put it in opposite orders, each by more than any stated margin, and it's otherwise too close to tell if one is within that margin. Signs are counted likewise. A percentage is null where the mean size is within the margin. Agreement between methods doesn't show that they're right.", "quantities": [{"quantity": "the top above the free molecule, in eV", "methods_and_checks": ["Plane-wave PAW DFT. rev-vdW-DF2 made the structures and vibrations, from starts that learned potentials proposed, and r²SCAN+rVV10, optB88-vdW and RPBE are single points on those structures. optB88-vdW is close kin to rev-vdW-DF2, so their agreement shows little. RPBE has no dispersion, so it binds large fragments too weakly, to the slab and to each other. A star marks what is adsorbed. Energies are electronic, with no zero-point energy unless they say so. PET-MAD ran with D3 dispersion. A covered cell keeps its whole layer, and no barrier to getting through that is counted. Against 15 barriers of small molecules on Ru, Rh, Ir and NiAl, derived from measurements (three are those of functionals that match molecular beams, one of them RPBE), the mean absolute error was 0.41 eV (46% of the mean size) in rev-vdW-DF2, 0.50 (55%) in r²SCAN+rVV10, 0.35 (39%) in optB88-vdW and 0.16 (18%) in RPBE. On average rev-vdW-DF2 put the 7 from the gas 0.56 eV (77%) too low, the 5 splittings on the surface 0.29 eV (31%) too low and the 3 recombinations 0.28 eV (22%) too high. In rev-vdW-DF2, 29 differences between them of over 0.2 eV (0.87 on average) were 58% off, and 86% had the right sign. So rev-vdW-DF2 missed our pass mark (0.2 eV and 25%, with differences under 50% off and 85% right in sign). RPBE met it. Trends between faces are barely tested. No measured case had a halogen, a precursor or a large ligand, or was on Mo or a silicide. That check is of clean faces. Among spectators only two values were checked, water's binding among O on Ru and CO's barrier to burning among O on Rh (with 0.44 of a layer, against the measured 0.5), and the mean absolute error was 0.18 eV (20% of the mean size) in rev-vdW-DF2, 0.33 (37%) in r²SCAN+rVV10, 0.18 (21%) in optB88-vdW and 0.27 (30%) in RPBE. These are too few for a pass."], "members": [{"member": "none", "rev-vdW-DF2": 0.12, "r²SCAN+rVV10": 0.07, "optB88-vdW": 0.11, "RPBE": 0.88}, {"member": "CH2CHCH2*, 6 in the cell, or 3.8 a nm²", "note": "Its own record lists doubts.", "rev-vdW-DF2": 0.7, "r²SCAN+rVV10": 0.85, "optB88-vdW": 0.52, "RPBE": 1.72}, {"member": "CH3*, 6 in the cell, or 3.8 a nm²", "rev-vdW-DF2": 0.16, "r²SCAN+rVV10": 0.12, "optB88-vdW": 0.14, "RPBE": 1.07}, {"member": "F*, 8 in the cell, or 5.1 a nm²", "note": "Its own record lists doubts.", "rev-vdW-DF2": 1.05, "r²SCAN+rVV10": 1.05, "optB88-vdW": 1.0, "RPBE": 2.18}, {"member": "Cl*, 10 in the cell, or 6.3 a nm²", "note": "Its own record lists doubts.", "rev-vdW-DF2": 1.61, "r²SCAN+rVV10": 1.69, "optB88-vdW": 1.57, "RPBE": 3.04}, {"member": "Si*, 25 in the cell, or 15.8 a nm²", "note": "Its own record lists doubts.", "rev-vdW-DF2": 0.08, "r²SCAN+rVV10": 0.07, "optB88-vdW": 0.1, "RPBE": 0.7}], "agreement": {"margin": 0.05, "all methods but RPBE": {"on_each_member's_sign": {"agree": 6, "disagree": 0}, "on_each_pair's_order": {"agree": 12, "disagree": 0, "too_close_to_tell": 3}}, "all methods": {"on_each_member's_sign": {"agree": 6, "disagree": 0}, "on_each_pair's_order": {"agree": 12, "disagree": 0, "too_close_to_tell": 3}}, "r²SCAN+rVV10 against rev-vdW-DF2": {"on_each_member's_sign": {"agree": 6, "disagree": 0}, "on_each_pair's_order": {"agree": 12, "disagree": 0, "too_close_to_tell": 3}, "mean_difference": 0.0217, "mean_absolute_difference_as_percent_of_the_mean_size": 8.9, "mean_absolute_difference_in_changes_between_members_as_percent_of_their_mean_size": 12.5}, "optB88-vdW against rev-vdW-DF2": {"on_each_member's_sign": {"agree": 6, "disagree": 0}, "on_each_pair's_order": {"agree": 12, "disagree": 0, "too_close_to_tell": 3}, "mean_difference": -0.0467, "mean_absolute_difference_as_percent_of_the_mean_size": 8.6, "mean_absolute_difference_in_changes_between_members_as_percent_of_their_mean_size": 10.4}, "RPBE against rev-vdW-DF2": {"on_each_member's_sign": {"agree": 6, "disagree": 0}, "on_each_pair's_order": {"agree": 13, "disagree": 0, "too_close_to_tell": 2}, "mean_difference": 0.978, "mean_absolute_difference_as_percent_of_the_mean_size": 157.8, "mean_absolute_difference_in_changes_between_members_as_percent_of_their_mean_size": 48.0}}}]}